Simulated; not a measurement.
{"formula": "Eu(ClO4)3", "space_group": "P6_3/m", "property": "electronic permittivity and Born charges", "method": {"name": "HSE06 perturbation theory, with the ions held, on the structure from r²SCAN, in its magnetic order and averaged over that order's domains", "program": "dft", "known_error": "In our tests of HSE06 on 15 magnetic insulators, beside four in which it gave no value or didn't finish, the electronic permittivity was typically 6% from the measured one, and no crystal's mean error was much over 10%, except in two compounds of Eu, whose values were 20 and 51% too high."}, "notes": ["The indices and the reflectance, at normal incidence, hold well below the gap and above the vibrations, and the polarisability is by Clausius and Mossotti's relation. A single permittivity is a mean over directions, and the single index and the reflectance follow from the mean electronic permittivity. The principal indices are listed lowest first, and the birefringence is their spread.", "Tensors have x along a and y in the plane of a and b, and a Born tensor is that of the atom at its site's listed position, with a row for each direction of the field. An element's sites are numbered in the structure's order.", "The structure's stability wasn't tested in HSE06.", "The remaining notes are on the crystal's structure and ground state.", "r²SCAN puts Eu's filled 4f levels too high, which narrows the gap of a compound of divalent Eu or closes it, and its volume can be 5% too small. It also binds trivalent Eu too weakly, by about 0.6 eV for each Eu atom beyond its usual error, in our test against measurement.", "Beside the open 4f shell of trivalent Ce, Eu or Yb, the gap in r²SCAN usually opens at the 4f levels, and was 4 to 8 times too narrow in our tests on five oxides.", "r²SCAN can choose the wrong magnetic order, or give one to a crystal that really has none."], "caution": "Some of these results are doubtful; see the notes after them.", "values": {"electronic_permittivity": 2.56, "refractive_index": 1.6, "principal_refractive_indices": [1.579, 1.579, 1.637], "birefringence": 0.057, "reflectance_below_the_gap": 0.053, "electronic_polarisability_Å3_per_formula_unit": 17.7, "electronic_permittivity_tensor": [[2.49, 0, 0], [0, 2.49, 0], [0, 0, 2.68]], "born_charges_e": [{"site": "Eu", "mean": 4.59, "tensor": [[4.19, -0.54, 0], [0.54, 4.19, 0], [0, 0, 5.39]]}, {"site": "Cl", "mean": 3.75, "tensor": [[2.94, 0.29, 0], [-0.57, 4.21, 0], [0, 0, 4.09]]}, {"site": "O1", "mean": -1.38, "tensor": [[-1.24, -1.02, 0], [-0.6, -2.12, 0], [0, 0, -0.79]]}, {"site": "O2", "mean": -0.91, "tensor": [[-1.14, -0.35, 0], [-0.28, -0.9, 0], [0, 0, -0.68]]}, {"site": "O3", "mean": -1.49, "tensor": [[-1.5, -0.19, 0.99], [-0.19, -0.78, 0.19], [1.07, 0.14, -2.21]]}]}, "structure": {"cell": {"a": 9.317, "c": 5.79}, "sites": [["Eu", "2c", "1/3", "2/3", 0.25], ["Cl", "6h", 0.3876, 0.0945, 0.25], ["O", "6h", 0.0241, 0.4696, 0.25], ["O", "6h", 0.2134, 0.0176, 0.25], ["O", "12i", 0.2007, 0.7451, 0.5476]], "relaxed_in": "r²SCAN", "starting_structure": "a measured one from the Crystallography Open Database"}, "ground_state": {"method": "r²SCAN", "program": "dft", "energy_above_hull_meV_per_atom": 124, "magnetic_order": "ferromagnetic", "kind_of_order_is_decided_in_this_method": false}, "notes_on_the_results": {"notes": ["Where the gap without exact exchange is narrow or closed, as it is here, HSE06's electronic permittivity can be far off.", "The remaining notes are on the crystal's structure and ground state.", "Learned potentials relaxed some other structures of this formula and put them higher, and DFT didn't calculate them, so one may still be lower.", "Its Eu has a moment of about 6 μB, which marks it as trivalent, or nearly so. The real trivalent ion has no moment in its ground state, since its orbital moment, which is left out here, cancels its spin. r²SCAN also puts its one empty majority-spin 4f level at or just above the Fermi level, which closes any real gap or makes it far too narrow.", "The magnetic order is undecided, since the lowest states are too close to rank with confidence.", "A distortion to a lower symmetry shifts atoms by up to 0.02 Å, which is averaged out in the structure that is given."]}, "run_times": {"this_property": ["HSE06 single point (32 atoms, 24 k-points, spin-polarised): 82 s on 16 vCPUs (AMD EPYC).", "HSE06 DFPT permittivity and Born charges with their ground state (32 atoms, 24 k-points, further k-points of its own for the field's response, spin-polarised): 17 min on 32 vCPUs (Intel Xeon).", "Together these used 9.2 vCPU-hours."]}}